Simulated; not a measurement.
{"subject": "SiGe with Bi on 1.56% of the Si sites (3.7×10²⁰ cm⁻³)", "series": ["Dopants on 1.56% of the Si sites of SiGe (3.7×10²⁰ cm⁻³)", "Bi on Si in SiGe"], "host": {"name": "SiGe", "space_group": "F-43m", "conventional_vectors_ang": {"a": [5.547, 0.0, 0.0], "b": [0.0, 5.547, 0.0], "c": [0.0, 0.0, 5.547]}, "about": "Its lattice was relaxed beforehand in our DFT code, with r²SCAN. It's an ordered model of an alloy whose real crystals are usually disordered.", "conduction_edge_at": "0.83 of the way from Γ to X", "valence_edge_at": "Γ"}, "cell": {"about": "One neutral dopant in a periodic cell with the undoped lattice, so the dopants form an ordered array, all of them substitutional, with no pairs, clusters or compensating defects. It doesn't show whether so much can be dissolved, or how much of it would be active in a real sample. In particular, one neutral dopant can't form a negative DX centre by taking another's electron.", "formula": "Ge64Si63Bi", "nearest_dopants_apart_ang": 15.7, "vectors_ang": [[0.0, 11.094, 11.094], [11.094, 0.0, 11.094], [11.094, 11.094, 0.0]]}, "structure": {"method": "r²SCAN in VASP 6.6.1 (our patched build), on a k-mesh of 3×3×3, through Γ, with our own optimiser. PBEsol first relaxed 6 starts with no symmetry in a cell of 64 atoms: the dopant on its site, with its neighbours moved out or in, with a bond broken in either of two ways, and shaken. r²SCAN then relaxed the lowest few there, each with the symmetry that it nearly had, and the best once more with no symmetry and a bond stretched. The lowest, and up to three others that might be lower at this concentration, were then relaxed in this cell. A form with less symmetry is taken only if it's lower by about 0.03 eV. In r²SCAN, a dopant whose valence differs from the replaced atom's began with a moment, and unless one is given lost it, or was lower without it. A hybrid's own relaxation, which wasn't run, might trap a carrier that this leaves free.", "site": "Si site, beside 4 Ge", "point_group": "-43m", "keeps_the_site's_symmetry": true, "dopant's_move_ang": 0.0, "bonds_ang": ["Ge 2.675", "Ge 2.675", "Ge 2.675", "Ge 2.675"], "the_replaced_atom's_bonds_ang": ["Ge 2.402", "Ge 2.402", "Ge 2.402", "Ge 2.402"], "atoms_near_the_dopant_ang": ["Bi 0.000 0.000 0.000", "Ge 1.545 -1.545 1.545", "Ge 1.545 1.545 -1.545", "Ge -1.545 -1.545 -1.545", "Ge -1.545 1.545 1.545", "Si 2.815 2.815 0.012", "Si -2.815 -2.815 0.012", "Si 2.815 0.012 2.815", "Si -0.012 -2.815 2.815", "Si -2.815 0.012 -2.815", "Si -0.012 2.815 -2.815", "Si 0.012 2.815 2.815", "Si -2.815 -0.012 2.815", "Si -2.815 2.815 -0.012", "Si 0.012 -2.815 -2.815", "Si 2.815 -0.012 -2.815", "Si 2.815 -2.815 -0.012"]}, "lattice_strain": {"method": "r²SCAN in VASP 6.6.1 (our patched build): the doped cell's stress, less the undoped cell's and corrected for the plane waves' cutoff and the forces left on its atoms, over the host's stiffness. This is the strain that would free the cell, to first order, averaged over the dopant's orientations. It includes the free carriers' own effect. The bands below are at the undoped lattice, and the gap's further change is the undoped host's under this strain, in r²SCAN.", "known_error": "Against measured lattices, for 17 dopants in Si, Ge, diamond, GaAs, GaSb and two oxides, the median error in the strain over the dopants' density was 0.25 Å³, or 9%, with every sign right, which passed our check. In those oxides, Nb's in SrTiO₃ was 1% too large, and Sn's in In₂O₃ 37% too small. It has no layered host.", "mean_linear_strain_percent": 0.192, "linear_strain_over_the_dopants'_density_ang3": 5.24, "gap's_further_change_eV": 0.009}, "bands": {"method": "Each method is a self-consistent run in VASP 6.6.1 (our patched build) on the structure above, with a Gaussian smearing of 0.08 eV and no spin–orbit coupling. Our own script unfolds its orbitals by projecting them on the host's Bloch states. A doped cell's band edge is where most of the weight of the host's edge state has gone, so the dopant's own states may lie in the gap beyond it. Where the dopant splits degenerate states, an edge or valley is the mean of those that fold onto one k-point of the cell. Changes are from the same cell with no dopant, and an edge's own shift is against the mean potential at the cores of the host's atoms beyond the dopant's neighbours. A share on an atom is that of the weight within all the atoms' spheres. Carriers count as free where over half of their orbital (or 35%, if that gives a whole number of them) lies on the host's few states nearest the edge, or nearly all on its nearest dozen, and the edge itself holds some. Two filled orbitals that share one such state evenly count as one. The plane waves reach 330 eV, with the PAW files Bi_d_GW, Ge_GW and Si_GW. The undoped host's Fermi surface for that many carriers comes from fine k-meshes of its primitive cell, in the same method, at 0 K, and gives the rigid bands' values. The unfolded band's shift and slope at 2 pairs of k-points then give the values with the dopant, and those with the same carriers in a uniform background in its place. Those points lie away from the array's Bragg planes, on HSE06's surface for the nearest of 0.5, 1, 2 or 3 carriers in the cell. An ordered array also slows an orbital just by mixing in the host's states that it folds nearby, as a random alloy wouldn't. So the slope is divided by that which the same mixture of up to 14 of the nearest would have in the rigid bands. The Fermi level and the edges keep the array's repulsion between those states, except among nearly level ones, whose mean is taken. The optical mass is ne²/ε₀ωp², with ωp unscreened, so a measured plasma edge lies lower by about √ε∞. It has no enhancement by phonons. None of these functionals has the carriers' dynamical screening, which narrows a real doped crystal's gap, and only the hybrid has part of their exchange. The array folds host states near the conduction edge onto each other, and the dopant's self-consistent potential mixes them. The scattering potential is the root-mean-square matrix element between those that first become nearly level, about 0.04 eV from the edge and 0.57 Å⁻¹ apart, times the cell's volume. Where a second band is nearly level at the same wavevector, the mean includes the element with it too, which may be zero by symmetry. In the Born approximation the rate of scattering between them goes as its square. It isn't a mobility, and says nothing of scattering between other states. It's left out where the dopant mixes them strongly with further levels.", "known_error": "The masses missed our check against measured plasma energies: for 10 pairs of host and dopant, HSE06's median error was 32%, and the meta-GGAs' 19 to 34%. In HSE06, Mo in In₂O₃ got no mass, and counts as a miss. P in Ge was within 1%, Sn in In₂O₃ about 10% too light, C in GaAs 45% too heavy, and Nb in SrTiO₃ 65% too light. Two labs' masses for Al in ZnO themselves differ by a factor of 1.8. The rise of the absorption edge, or of the Fermi level over the valence edge, missed our check: for 10 donors in oxides and GaN, HSE06's was always above the measured one, by a median of 0.24 eV, or 82%, and the meta-GGAs' by 0.23 to 0.29 eV. It had the right order in 39 of the 41 pairs of one lab's samples that differ by over 0.05 eV. The gap's narrowing by carriers missed our check: for Si in β-Ga₂O₃ and Zn in GaAs, HSE06 gave only about 12% of that inferred from measurements, and the meta-GGAs about 5%. In our tests on F in ZnO and Al in Si, a cutoff of 620 eV with finer grids moved the meta-GGAs' change of gap, Fermi level and mass by at most 1%. For Al in 54 atoms of Si, a finer k-mesh moved HSE06's by 3%, 1% and under 1%. The array's shape matters. For 147 dopants in two shapes of cell, scaled to one concentration, r²SCAN's change of gap differed by a median of 0.012 eV (28% of it), and for one in ten by over 0.04 eV, or more than its own size. Between two shapes of cell, for 120 donors and acceptors in r²SCAN, the dopant's effect on the Fermi level differed by a median of 0.006 eV (2% of its depth), and for one in ten by over 0.04 eV (9%). Its effect on the mass differed by under 4% of the mass for nine in ten.", "HSE06, a screened hybrid": {"k_mesh": "2×2×2, through Γ", "spin": "It was run without spin.", "outcome": "Each dopant gives 1 free electron to the host's conduction band, or 3.7×10²⁰ cm⁻³.", "undoped_gap_eV": 1.092, "gap_change_eV": -0.04, "conduction_edge": {"shift_eV": -0.052, "weight_kept_percent": 93, "on_the_dopant_percent": 3.5}, "valence_edge": {"shift_eV": -0.012, "weight_kept_percent": 99, "on_the_dopant_percent": 1.4}, "next_valleys": [{"band": "conduction", "at": "L", "from_the_edge_when_undoped_eV": 0.427, "change_eV": -0.012}], "free_electrons": {"with_the_dopant": {"fermi_level_above_the_conduction_edge_eV": 0.137, "fermi_level_above_the_valence_edge_eV": 1.19, "optical_mass_in_electron_masses": 0.337, "unscreened_plasma_energy_eV": 1.22}, "undoped_in_a_uniform_background": {"gap_change_eV": -0.015, "fermi_level_above_the_conduction_edge_eV": 0.156, "optical_mass_in_electron_masses": 0.321, "unscreened_plasma_energy_eV": 1.25}, "undoped_with_rigid_bands": {"fermi_level_above_the_conduction_edge_eV": 0.155, "optical_mass_in_electron_masses": 0.323, "unscreened_plasma_energy_eV": 1.25, "states_at_the_fermi_level_per_eV_cm3": 3.6e+21}}, "band_at_the_fermi_surface": {"slope_over_the_undoped_band's": 0.96, "at_each_pair_of_k_points": [0.95, 0.96], "with_only_the_seven_nearest_put_down_to_the_array": 0.92, "with_the_array's_own_slowing": 0.8, "weight_kept_percent": 76, "on_the_dopant_percent": 6.9, "mostly_in_its_shell": "s", "on_the_replaced_atom_when_undoped_percent": 0.7}, "scattering_potential_for_electrons_eV_ang3": 57.0}, "r²SCAN, a meta-GGA": {"k_mesh": "5×5×5, through Γ", "spin": "It was started with a moment, and lost it.", "outcome": "Each dopant gives 1 free electron to the host's conduction band, or 3.7×10²⁰ cm⁻³.", "undoped_gap_eV": 0.774, "gap_change_eV": -0.027, "conduction_edge": {"shift_eV": -0.041, "weight_kept_percent": 93, "on_the_dopant_percent": 3.3}, "valence_edge": {"shift_eV": -0.014, "weight_kept_percent": 99, "on_the_dopant_percent": 1.3}, "next_valleys": [{"band": "conduction", "at": "L", "from_the_edge_when_undoped_eV": 0.421, "change_eV": -0.023}], "free_electrons": {"with_the_dopant": {"fermi_level_above_the_conduction_edge_eV": 0.133, "fermi_level_above_the_valence_edge_eV": 0.879, "optical_mass_in_electron_masses": 0.346, "unscreened_plasma_energy_eV": 1.21}, "undoped_in_a_uniform_background": {"gap_change_eV": -0.004, "fermi_level_above_the_conduction_edge_eV": 0.15, "optical_mass_in_electron_masses": 0.33, "unscreened_plasma_energy_eV": 1.24}, "undoped_with_rigid_bands": {"fermi_level_above_the_conduction_edge_eV": 0.15, "optical_mass_in_electron_masses": 0.33, "unscreened_plasma_energy_eV": 1.24, "states_at_the_fermi_level_per_eV_cm3": 3.7e+21}, "rigid_bands'_change_with_spin_orbit_coupling": {"fermi_level's_depth_eV": 0.0, "optical_mass_percent": 0}}, "band_at_the_fermi_surface": {"slope_over_the_undoped_band's": 0.95, "at_each_pair_of_k_points": [0.95, 0.96], "with_only_the_seven_nearest_put_down_to_the_array": 0.92, "with_the_array's_own_slowing": 0.8, "weight_kept_percent": 76, "on_the_dopant_percent": 6.5, "mostly_in_its_shell": "s", "on_the_replaced_atom_when_undoped_percent": 0.7}, "scattering_potential_for_electrons_eV_ang3": 54.0}, "TASK, a meta-GGA made for band gaps": {"k_mesh": "5×5×5, through Γ", "spin": "It was started with a moment, and lost it.", "outcome": "Each dopant gives 1 free electron to the host's conduction band, or 3.7×10²⁰ cm⁻³.", "undoped_gap_eV": 1.105, "gap_change_eV": -0.045, "conduction_edge": {"shift_eV": -0.058, "weight_kept_percent": 87, "on_the_dopant_percent": 4.4, "split_between": [{"shift_eV": -0.058, "weight_percent": 86}, {"shift_eV": 0.076, "weight_percent": 9}]}, "valence_edge": {"shift_eV": -0.013, "weight_kept_percent": 99, "on_the_dopant_percent": 1.4}, "next_valleys": [{"band": "conduction", "at": "L", "from_the_edge_when_undoped_eV": 0.541, "change_eV": 0.002}], "free_electrons": {"with_the_dopant": {"fermi_level_above_the_conduction_edge_eV": 0.117, "fermi_level_above_the_valence_edge_eV": 1.177, "optical_mass_in_electron_masses": 0.346, "unscreened_plasma_energy_eV": 1.21}, "undoped_in_a_uniform_background": {"gap_change_eV": -0.013, "fermi_level_above_the_conduction_edge_eV": 0.148, "optical_mass_in_electron_masses": 0.32, "unscreened_plasma_energy_eV": 1.26}, "undoped_with_rigid_bands": {"fermi_level_above_the_conduction_edge_eV": 0.148, "optical_mass_in_electron_masses": 0.32, "unscreened_plasma_energy_eV": 1.26, "states_at_the_fermi_level_per_eV_cm3": 3.6e+21}}, "band_at_the_fermi_surface": {"slope_over_the_undoped_band's": 0.93, "at_each_pair_of_k_points": [0.93, 0.93], "with_only_the_seven_nearest_put_down_to_the_array": 0.84, "with_the_array's_own_slowing": 0.66, "weight_kept_percent": 58, "on_the_dopant_percent": 9.8, "mostly_in_its_shell": "s", "on_the_replaced_atom_when_undoped_percent": 0.7}, "scattering_potential_for_electrons_eV_ang3": 80.0, "notes": ["The mass with the dopant is rough, and may change much with the cell, since the band keeps only 58% of its weight at the sampled k-points."]}, "LAK, a meta-GGA made for gaps and bonding": {"k_mesh": "5×5×5, through Γ", "spin": "It was started with a moment, and lost it.", "outcome": "Each dopant gives 1 free electron to the host's conduction band, or 3.7×10²⁰ cm⁻³.", "undoped_gap_eV": 1.111, "gap_change_eV": -0.037, "conduction_edge": {"shift_eV": -0.047, "weight_kept_percent": 89, "on_the_dopant_percent": 4.2}, "valence_edge": {"shift_eV": -0.01, "weight_kept_percent": 99, "on_the_dopant_percent": 1.5}, "next_valleys": [{"band": "conduction", "at": "L", "from_the_edge_when_undoped_eV": 0.451, "change_eV": -0.051}], "free_electrons": {"with_the_dopant": {"fermi_level_above_the_conduction_edge_eV": 0.118, "fermi_level_above_the_valence_edge_eV": 1.192, "optical_mass_in_electron_masses": 0.36, "unscreened_plasma_energy_eV": 1.18}, "undoped_in_a_uniform_background": {"gap_change_eV": -0.001, "fermi_level_above_the_conduction_edge_eV": 0.145, "optical_mass_in_electron_masses": 0.335, "unscreened_plasma_energy_eV": 1.23}, "undoped_with_rigid_bands": {"fermi_level_above_the_conduction_edge_eV": 0.145, "optical_mass_in_electron_masses": 0.335, "unscreened_plasma_energy_eV": 1.23, "states_at_the_fermi_level_per_eV_cm3": 3.9e+21}}, "band_at_the_fermi_surface": {"slope_over_the_undoped_band's": 0.93, "at_each_pair_of_k_points": [0.92, 0.93], "with_only_the_seven_nearest_put_down_to_the_array": 0.87, "with_the_array's_own_slowing": 0.7, "weight_kept_percent": 63, "on_the_dopant_percent": 9.0, "mostly_in_its_shell": "s", "on_the_replaced_atom_when_undoped_percent": 0.7}, "scattering_potential_for_electrons_eV_ang3": 62.0, "notes": ["The mass with the dopant is rough, and may change much with the cell, since the band keeps only 63% of its weight at the sampled k-points."]}, "agreement": "The methods agree on the number of free carriers. At the undoped lattice the gap narrows in HSE06, r²SCAN, TASK and LAK. Against the rigid bands', the optical mass changes by no more than 8% in HSE06, r²SCAN and LAK, and rises in TASK. That difference may be due to the correction for the array, rather than to the functionals."}, "run_times": ["PBEsol relaxation of a doped cell in VASP, 6 runs (64 atoms): 200 to 438 s each on 8 vCPUs (AMD EPYC).", "r²SCAN relaxation of a doped cell in VASP (64 atoms): 458 s on 16 vCPUs (AMD EPYC).", "r²SCAN relaxation of a doped cell in VASP, 3 runs (64 to 128 atoms): 856 to 1,296 s each on 32 vCPUs (AMD EPYC).", "r²SCAN bands of the doped cell in VASP, 2 runs (128 atoms): 1,797 to 2,827 s each on 32 vCPUs (AMD EPYC, Intel Xeon).", "r²SCAN stress of the doped cell in VASP (128 atoms): 4,417 s on 32 vCPUs (AMD EPYC).", "r²SCAN stress of the undoped cell in VASP (128 atoms): 1,662 s on 32 vCPUs (AMD EPYC).", "r²SCAN bands of the undoped cell in VASP (128 atoms): 1,209 s on 32 vCPUs (AMD EPYC).", "r²SCAN bands of the undoped cell with carriers in a uniform background in VASP (128 atoms): 1,164 s on 32 vCPUs (AMD EPYC).", "TASK bands of the doped cell in VASP (128 atoms): 2,030 s on 32 vCPUs (AMD EPYC).", "TASK bands of the undoped cell in VASP (128 atoms): 1,168 s on 32 vCPUs (AMD EPYC).", "TASK bands of the undoped cell with carriers in a uniform background in VASP (128 atoms): 940 s on 32 vCPUs (AMD EPYC).", "LAK bands of the doped cell in VASP (128 atoms): 2,604 s on 32 vCPUs (Intel Xeon).", "LAK bands of the undoped cell in VASP (128 atoms): 1,206 s on 32 vCPUs (AMD EPYC).", "LAK bands of the undoped cell with carriers in a uniform background in VASP (128 atoms): 1,810 s on 32 vCPUs (AMD EPYC).", "HSE06 bands of the doped cell in VASP (128 atoms): 14,784 s on 32 vCPUs (Intel Xeon).", "HSE06 bands of the undoped cell in VASP (128 atoms): 9,021 s on 32 vCPUs (Intel Xeon).", "HSE06 bands of the undoped cell with carriers in a uniform background in VASP (128 atoms): 10,440 s on 32 vCPUs (AMD EPYC)."]}